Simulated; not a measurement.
{"formula": "FeNi2", "space_group": "C2/m", "property": "Bader charges", "method": {"name": "r²SCAN, with Bader's analysis of the density", "program": "our DFT code", "known_error": "In our tests on over 100 crystals, our DFT code's and VASP's mean charges of an element differed by 0.01 e in the median, and by about 0.3 e at most, in perchlorates, where our DFT code's match a calculation with all the electrons."}, "notes": ["Sites are numbered by element in the order of the structure's list, and are given only where an element's atoms differ by 0.05 e or more.", "A Bader charge is not an oxidation state: in a salt it's usually smaller, and in an alloy it also counts how the atoms share the space.", "Our own script averages the atoms' charges, and gives any maximum of the density on a bond between two like atoms of a non-metal or metalloid to those atoms.", "Electrons between the atoms, as in an electride, count as an atom's unless the density has a maximum there.", "The remaining notes are on the crystal's structure and ground state.", "r²SCAN puts the magnetic metals Cr, Fe and Co too low in energy beside many of their compounds, so one that has been made can seem unstable, most of all where that element is among its competing phases.", "r²SCAN can give a metal moments that are too large, or that the real one lacks, and can choose the wrong order."], "structure": {"cell": {"a": 7.839, "b": 3.545, "c": 4.971, "beta": 106.89}, "sites": [["Fe", "4i", 0.3406, 0, 0.1814], ["Ni", "2a", 0, 0, 0], ["Ni", "2c", 0, 0, 0.5], ["Ni", "4i", 0.3319, 0, 0.6742]], "relaxed_in": "r²SCAN", "starting_structure": "a calculated one from the Alexandria database"}, "values": {"mean_charges_e": {"Fe": 0.44, "Ni": -0.22}, "charges_of_unlike_sites_e": {"Ni1": -0.24, "Ni2": -0.17, "Ni3": -0.24}, "mean_basin_volumes_Å3": {"Fe": 10.4, "Ni": 11.3}}, "ground_state": {"method": "r²SCAN", "program": "our DFT code", "energy_above_hull_meV_per_atom": 23, "magnetic_order": "ferromagnetic"}, "notes_on_the_results": {"notes": ["The remaining notes are on the crystal's structure and ground state.", "Another structure of this formula, one from Alexandria in space group I4_1/amd, lies 8 meV per atom below the crystal."]}, "run_times": {"this_property": ["Our DFT code, r²SCAN single point with Bader charges (6 atoms, 1,470 k-points, spin-polarised): 57 s on 16 vCPUs (AMD EPYC)."]}}